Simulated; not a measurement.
{"formula": "C15H9N3O2", "space_group": "P-1", "property": "orbital make-up of the electronic states", "method": {"name": "r²SCAN+rVV10, with Löwdin's projections of the states", "program": "our DFT code", "known_error": "In our tests on 61 crystals, our DFT code and VASP agreed within 0.05 eV on a centre and 1 point on a share nine times in ten, but another choice of orbitals often changes a share by 10 to 60% of itself, and typically moves a centre by 0.1 eV, or by 0.3 for an early metal's d and 0.7 for a metal's p."}, "notes": ["Our DFT code projects the states on free atoms' orbitals, made orthogonal by Löwdin's method, and our own script averages over energy, so counts and shares are approximate.", "A shell's centre is the mean energy of the middle 80% of its filled states, over all its element's atoms, and its marks are the means around their 10% and 90% points. Its count includes its share of the bonds, so a formally empty shell has one too.", "Energies are from the valence-band top, and states are counted down to −12 eV. A shell may have gaps between its marks, so its centre is a mean and needn't be a level. Weight in a distant band can pull a mark far out, and the centre too.", "The shares of the highest filled and the lowest empty state are means over any states that are degenerate with them. Those within 0.3 eV can differ, since a flatter band nearby can outweigh that state.", "The rest of the states lies in shells that aren't named, such as most elements' outer s, or in no orbital, as between the atoms.", "The remaining notes are on the crystal's structure and ground state.", "In a crystal of molecules, the gap in r²SCAN+rVV10 was typically 35 to 45% narrower than by G₀W₀ in our tests."], "caution": "Some of these results are doubtful; see the notes after them.", "values": {"filled_shells": {"C 2p": {"electrons_per_atom": 2.6, "centre_eV": -5.09, "lower_mark_eV": -9.5, "upper_mark_eV": -1.2}, "H 1s": {"electrons_per_atom": 0.7, "centre_eV": -5.93, "lower_mark_eV": -9.8, "upper_mark_eV": -3.4}, "O 2p": {"electrons_per_atom": 4.6, "centre_eV": -3.62, "lower_mark_eV": -6.9, "upper_mark_eV": -0.9}, "N 2p": {"electrons_per_atom": 3.4, "centre_eV": -5.11, "lower_mark_eV": -10.2, "upper_mark_eV": -1.0}}, "shares_within_0.3_eV_of_the_valence_band_top_percent": {"C 2p": 66, "N 2p": 25, "O 2p": 8, "the rest": 1}, "shares_within_0.3_eV_of_the_conduction_band_bottom_percent": {"C 2p": 77, "N 2p": 13, "O 2p": 6, "the rest": 4}, "shares_of_the_highest_filled_state_percent": {"C 2p": 69, "N 2p": 24, "O 2p": 6, "the rest": 1}, "shares_of_the_lowest_empty_state_percent": {"C 2p": 75, "N 2p": 19, "O 2p": 2, "the rest": 4}}, "structure": {"cell": {"a": 6.906, "b": 8.405, "c": 10.475, "alpha": 97.11, "beta": 93.8, "gamma": 113.57}, "sites": [["C", "2i", 0.1037, 0.2534, 0.0858], ["C", "2i", 0.1777, 0.4785, 0.2784], ["C", "2i", 0.1762, 0.7114, 0.4456], ["C", "2i", 0.1908, 0.8796, 0.4836], ["C", "2i", 0.2026, 0.658, 0.3187], ["C", "2i", 0.2399, 0.3441, 0.8874], ["C", "2i", 0.2364, 0.998, 0.3952], ["C", "2i", 0.2435, 0.5677, 0.0637], ["C", "2i", 0.2495, 0.7765, 0.2297], ["C", "2i", 0.2731, 0.2932, 0.7616], ["C", "2i", 0.2682, 0.9481, 0.2704], ["C", "2i", 0.2765, 0.5185, 0.9321], ["C", "2i", 0.3387, 0.4171, 0.6802], ["C", "2i", 0.3452, 0.6429, 0.8486], ["C", "2i", 0.3758, 0.5923, 0.7239], ["H", "2i", 0.1059, 0.0893, 0.9284], ["H", "2i", 0.1385, 0.6181, 0.5123], ["H", "2i", 0.162, 0.9163, 0.581], ["H", "2i", 0.243, 0.1569, 0.7295], ["H", "2i", 0.2424, 0.1287, 0.4227], ["H", "2i", 0.3021, 0.0377, 0.2007], ["H", "2i", 0.3609, 0.3789, 0.5816], ["H", "2i", 0.3714, 0.7774, 0.8845], ["H", "2i", 0.4297, 0.6886, 0.6598], ["O", "2i", -0.0044, 0.1353, 0.1416], ["O", "2i", 0.1623, 0.3738, 0.3513], ["N", "2i", 0.1613, 0.2208, 0.9676], ["N", "2i", 0.1768, 0.434, 0.1409], ["N", "2i", 0.2772, 0.7295, 0.1046]], "relaxed_in": "r²SCAN+rVV10", "starting_structure": "a measured one from the Crystallography Open Database"}, "ground_state": {"method": "r²SCAN+rVV10", "program": "our DFT code", "energy_above_hull_meV_per_atom": 196, "magnetic_order": "none"}, "notes_on_the_results": {"notes": ["What a shell has below the lowest energy that is counted, as in the 2s bands of N, O and F, is left out, so its count can be short. That limit may run through a band here, so the marks and centres of N 2p may depend on it."]}, "run_times": {"this_property": ["Our DFT code, r²SCAN+rVV10 single point with density of states (58 atoms, 48 k-points, 432-point k-mesh for the density of states): 2.8 min on 16 vCPUs (AMD EPYC)."]}}